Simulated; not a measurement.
{"formula": "CuSn2SeS3", "space_group": "R-3m", "property": "band gap", "method": {"name": "HSE06, without phonons or spin–orbit coupling, but for the values that name the coupling", "program": "dft", "known_error": "In our tests HSE06 closed several narrow gaps, of up to 0.3 eV, and an optical one of 0.75 eV. A zero can also be false where the real crystal has a lower symmetry."}, "notes": ["The calculation keeps the crystal's symmetry, so it could miss a gap that needs orbitals or charges to order, or atoms to pair."], "caution": "The crystal's structure or ground state is in some doubt; see the notes after the results.", "values": {"band_gap_eV": 0.0, "band_gap_with_spin_orbit_eV": 0.0}, "structure": {"cell": {"a": 7.579, "c": 18.628}, "sites": [["Cu", "6c", 0, 0, 0.3924], ["Sn", "3a", 0, 0, 0], ["Sn", "9d", 0.5, 0, 0.5], ["Se", "6c", 0, 0, 0.2554], ["S", "18h", 0.1649, 0.8351, 0.0863]], "relaxed_in": "r²SCAN", "starting_structure": "a calculated one from the Alexandria database"}, "ground_state": {"method": "r²SCAN", "program": "dft", "energy_above_hull_meV_per_atom": 50, "band_gap_eV": 0.0, "band_gap_with_spin_orbit_eV": 0.0, "magnetic_order": "none"}, "notes_on_the_results": {"notes": ["When HSE06 is made self-consistent with spin–orbit coupling, there is still no gap.", "The remaining notes are on the crystal's structure and ground state.", "Started from a learned potential's guess instead, DFT relaxes the crystal into another form, with space group R-3m and 24.22 Å³ per atom, which is 25 meV per atom lower, and which the energy above the hull doesn't count."]}, "run_times": {"this_property": ["HSE06 single point with band energies (14 atoms, 4×4×4 k-mesh, bands at 3 k-points): 54 s on 16 vCPUs (AMD EPYC).", "HSE06 single point (14 atoms, 4×4×4 k-mesh): 26 s on 16 vCPUs (AMD EPYC).", "r²SCAN+SOC single point with band energies (14 atoms, 108 k-points, with a search for the band edges over many further k-points): 19 s on 16 vCPUs (AMD EPYC).", "HSE06+SOC single point with band energies (14 atoms, 4×4×4 k-mesh, bands at 2 k-points): 4.4 min on 32 vCPUs (AMD EPYC).", "Together these used 2.8 vCPU-hours."]}}